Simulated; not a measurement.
{"formula": "Ba3Y2O5Cl2", "space_group": "I4/mmm", "property": "electric field gradients and quadrupole couplings", "method": {"name": "r²SCAN", "program": "dft", "known_error": "In our tests on 74 crystals, 83 quadrupole couplings of various elements lay typically 10% from the measured ones, and within 25% four times in five, though small ones can be far off."}, "notes": ["The gradients are for atoms at rest. Vzz is the tensor's principal value of largest size. A coupling is the size of eQVzz/h, for the isotope's tabulated quadrupole moment Q (Stone, IAEA, INDC(NDS)-0833, 2021). A site's number counts its element's sites in the structure's order.", "The remaining notes are on the crystal's structure and ground state.", "The gap in r²SCAN is typically 20 to 30% too narrow, by our tests."], "values": {"sites": {"Ba1": {"Vzz_1e21_V_per_m2": 1.65, "asymmetry": 0.0, "isotope": "137Ba", "quadrupole_coupling_size_MHz": 9.43, "highest_NQR_line_MHz": 4.72}, "Ba2": {"Vzz_1e21_V_per_m2": -0.4, "asymmetry": 0.0, "isotope": "137Ba", "quadrupole_coupling_size_MHz": 2.28, "highest_NQR_line_MHz": 1.14}, "Y": {"Vzz_1e21_V_per_m2": 12.2, "asymmetry": 0.0}, "O1": {"Vzz_1e21_V_per_m2": -3.75, "asymmetry": 0.0, "isotope": "17O", "quadrupole_coupling_size_MHz": 2.32, "highest_NQR_line_MHz": 0.697}, "O2": {"Vzz_1e21_V_per_m2": -3.13, "asymmetry": 0.5, "isotope": "17O", "quadrupole_coupling_size_MHz": 1.94, "highest_NQR_line_MHz": 0.556}, "Cl": {"Vzz_1e21_V_per_m2": 1.08, "asymmetry": 0.0, "Vzz_axis": "along c (along its bonds to Ba and Y)", "isotope": "35Cl", "quadrupole_coupling_size_MHz": 2.13, "highest_NQR_line_MHz": 1.06}}}, "structure": {"cell": {"a": 4.421, "c": 24.933}, "sites": [["Ba", "2a", 0, 0, 0], ["Ba", "4e", 0, 0, 0.1617], ["Y", "4e", 0, 0, 0.4145], ["O", "2b", 0, 0, 0.5], ["O", "8g", 0, 0.5, 0.0968], ["Cl", "4e", 0, 0, 0.2947]], "relaxed_in": "r²SCAN", "starting_structure": "a calculated one from the Open Quantum Materials Database"}, "ground_state": {"method": "r²SCAN", "program": "dft", "energy_above_hull_meV_per_atom": 0, "magnetic_order": "none"}, "notes_on_the_results": {"notes": ["By Löwdin's projections, Cl's p orbital along the axis of Vzz holds 1.81 electrons, and the two across it 1.83 each on average. These counts move charge from anions to cations, so they compare only between sites with like neighbours, and to about 0.03 electron. In our tests an imbalance of under 0.2 electron followed the gradient poorly."]}, "run_times": {"this_property": ["r²SCAN single point with electric field gradients (12 atoms, 144 k-points): 6 s on 4 vCPUs (AMD EPYC).", "r²SCAN single point (12 atoms, 144 k-points): 8 s on 4 vCPUs (AMD EPYC).", "Together these used 56 vCPU-seconds."]}}